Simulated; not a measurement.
{"title": "On α-cristobalite SiO₂(101) with 4.9 F per nm², CH₃COOH hands one CH₃COO to one Si atom, and leaves with one of the surface's halogen atoms", "sort": "barrier of a ligand exchange", "process": "A model of a step in thermal atomic layer etching. Materials and reagents are varied systematically, so this pair needn't be a known or workable etch.", "equation": "F* + CH₃COOH → CH₃COO* + HF", "notation": "A star marks what is bound to the surface. Each gas is the one written molecule, though some would condense or form dimers, as those of Al and Ga do strongly.", "surface": "α-cristobalite SiO₂(101) with 4.9 F per nm². The reacting atom is one of the top Si atoms, chosen for its bonds to F. It starts with 3 O and 1 F as neighbours, of which 1 F is terminal. Only paths that hand the ligand to that atom were searched.", "series": [{"series": "On fluorides and fluorinated surfaces, CH₃COOH hands one CH₃COO to a metal atom, and leaves with one of the surface's halogen atoms", "what_changes": "the surface", "here": "α-cristobalite SiO₂(101) with 4.9 F per nm²"}, {"series": "On α-cristobalite SiO₂(101) with 4.9 F per nm², HL hands one L to one Si atom, and leaves with one of the surface's halogen atoms", "what_changes": "the ligand L", "here": "CH₃COO"}], "method": {"slab": "The slab was cut from the bulk crystal, with two sheets of tetrahedra. Its lowest layers are held at the bulk's places, and their cut bonds are capped with H. Its top was annealed with the learned potential PET-MAD-S 1.6, and r²SCAN+rVV10 then chose among several forms. For this record DFT relaxed all but the 40 held atoms of the slab's 104 (Si₃₂H₈O₅₆F₈), in a periodic cell of 12.86 by 12.86 Å at 99° (1.63 nm²) that is 25 Å high.", "dft": "Plane-wave PAW DFT, with a cutoff of 570 eV (around which the plane waves fade out), the Γ point alone, Gaussian smearing of 0.02 eV and a dipole correction. Each gas is one molecule in a box, at the same cutoff. Structures were converged on r²SCAN+rVV10's own forces, to 0.03 eV/Å unless a doubt says otherwise, by our optimiser, in which a learned potential only chooses the next point. Each energy is then a single point with a search for lower electronic states, magnetic ones included. The values in HSE06-D3(BJ), rev-vdW-DF2, RPBE and ωB97M-V are such single points on r²SCAN+rVV10's structures, and not those methods' own minima or saddles. RPBE has no dispersion term, so can put a state that dispersion binds, as it does a large adsorbed molecule, far too high.", "search": "Paths were searched with the potential PET-MAD (PET-MAD-S 1.6, learned from r²SCAN without spin), with D3(BJ) added. From 2 choices of reacting atoms it relaxed 224 poses with the bonds half made, tried to climb from 34 of them to saddles, and drove the bonds from 20 other starts, and found 30 paths, repeats included. 2 of the lowest paths were then tried in DFT. The record gives one that runs downhill from the gas if there is one, and otherwise the lowest, preferring those without side reactions. Each saddle has a negative curvature in DFT, and was followed down on both sides. A lower path, or another reaction altogether, may exist. Any barrier between the gas and the path's start wasn't searched for in DFT. Where a path's products lie above its saddle, it was ranked mostly by their energy in the potential. The potential also searched for deeper bound states, from about 30 starts in which the ligand had already passed. By the potential, none was deep enough for its rise to the products to exceed the path's largest.", "clusters": "A value “on a cluster” is the slab's in ωB97M-V, plus the named method's less ωB97M-V's on C2H7FO5Si, which is cut from each structure around the reacting atoms, with H on its 3 cut bonds. A gas is its own cluster. Those runs are the DFT code's, all-electron and scalar-relativistic, with the functionals in x2c-TZVPPall with added diffuse functions, and with no counterpoise correction. CCSD(T) is on restricted Hartree–Fock orbitals, with a frozen core and frozen natural orbitals, in x2c-TZVPPall, and MP2 adds the step to x2c-QZVPPall with diffuse functions, without extrapolating. Whatever the cluster leaves out, such as most of a molecule's binding by dispersion, stays the hybrid's. As a test of the cut, the change from r²SCAN+rVV10 to ωB97M-V in the barrier differs by 0.01 eV between cluster and slab, or 1% of that value.", "zero_point_terms": "They are harmonic, from the vibrations of 13 atoms at and around the reacting bonds, with all the others held.", "warnings": "The optimiser's points go through the program's interface for dynamics, which can warn of a trajectory's energy whenever the search jumps to an unrelated structure. A real change of electronic state at a given structure shows against its single point, and is then listed as a doubt."}, "known_errors": ["This sort missed our check against the temperatures at which chlorosilanes begin to exchange Cl for F on fluoride powders, which tests only an order. Over 14 cases, the path's highest point over the free reagent in r²SCAN+rVV10 put 16 of 22 like pairs (73%) in the measured order, where the mark was 75% and chance gives 50%. No other reagent or sort of surface was tested. Si(CH₃)₄, which doesn't react, lay above SiCl₄ on 5 of the 5 fluorides that have both values, where the mark was 5 of 6. No single step's measured barrier was found.", "A search with twice the effort and another seed led DFT to a highest saddle or a product over 0.1 eV lower in 8 of 28 repeated cases (by up to 1.19 eV), and to another sort of outcome in 3. On bare oxides alone, it found a lower one in 4 of 7. A finer k-mesh changed 14 cases' energies by 0.003 eV on average (0.4% of their mean size), and by at most 0.01.", "Molecules and crystals passed our check of the changes between like cases, against measured or tabulated enthalpies, which include the vibrations that these energies lack. r²SCAN+rVV10's mean errors, with their shares of the enthalpies' mean size, were 0.17 eV (5%) for 19 sublimations of halides, 0.10 eV (9%) for 13 gaseous dimers and adducts, 0.31 eV (33%) for 9 gas reactions that each exchange two to four F for Cl (half of it from InF₃ alone) and 0.33 eV (35%) for 4 reactions that form gaseous acetylacetonates. In the first two groups its values mostly lie above the enthalpies. On r²SCAN+rVV10's structures the four shares were 4, 8, 50 and 52% in HSE06-D3(BJ); 11, 10, 39 and 46% in rev-vdW-DF2; 43, 42, 41 and 53% in RPBE; 4, 5, 35 and 24% in ωB97M-V.", "Energies are electronic ones, extrapolated to no smearing, with no zero-point, thermal or entropy terms and no spin–orbit coupling. They hold for this slab and coverage, and the slab's size wasn't varied for this case."], "reacting_bonds": {"site_and_mechanism": "H goes to a terminal F of the same Si atom", "bonds_to_form": ["O109–Si82", "H105–F102"], "bonds_to_break": ["H105–O106"], "bonds_free_to_break_or_stay": ["F102–Si82"]}, "outcome": "One saddle was found on the path. The step's largest rise is from the path's start to the products apart.", "values": [{"quantity": "barrier", "definition": "The energy of the saddle less that of the path's start.", "eV": {"r²SCAN+rVV10": 0.97, "CCSD(T) on a cluster": 1.14, "HSE06-D3(BJ)": 0.98, "rev-vdW-DF2": 0.93, "RPBE": 1.05, "ωB97M-V": 1.04}, "agreement": "The slab's 4 methods with dispersion span 0.11 eV, or 11% of r²SCAN+rVV10's value.", "zero_point_term_to_add_eV": {"r²SCAN+rVV10": -0.06}}, {"quantity": "saddle's energy from the gas", "definition": "The energy of the saddle less that of the reactants apart. It's negative where the saddle lies below the gas's level.", "eV": {"r²SCAN+rVV10": 0.43, "CCSD(T) on a cluster": 0.62, "HSE06-D3(BJ)": 0.5, "rev-vdW-DF2": 0.51, "RPBE": 1.15, "ωB97M-V": 0.5}, "agreement": "The slab's 4 methods with dispersion agree on the sign, and span 0.08 eV, or 19% of r²SCAN+rVV10's value. RPBE, without dispersion, has the same sign as r²SCAN+rVV10.", "zero_point_term_to_add_eV": {"r²SCAN+rVV10": -0.02}}, {"quantity": "reverse barrier", "definition": "The energy of the saddle less that of the path's end.", "eV": {"r²SCAN+rVV10": 0.5, "CCSD(T) on a cluster": 0.66, "HSE06-D3(BJ)": 0.52, "rev-vdW-DF2": 0.48, "RPBE": 0.52, "ωB97M-V": 0.57}, "agreement": "The slab's 4 methods with dispersion span 0.09 eV, or 18% of r²SCAN+rVV10's value.", "zero_point_term_to_add_eV": {"r²SCAN+rVV10": -0.01}}, {"quantity": "largest rise", "definition": "Each method's own largest rise from one state to a later one, between the reactants and the products, among the states that it calculated. In r²SCAN+rVV10 it's from the path's start to the products apart.", "eV": {"r²SCAN+rVV10": 1.04, "CCSD(T) on a cluster": 1.14, "HSE06-D3(BJ)": 0.98, "rev-vdW-DF2": 0.93, "RPBE": 1.15, "ωB97M-V": 1.04}, "agreement": "The slab's 4 methods with dispersion span 0.11 eV, or 11% of r²SCAN+rVV10's value.", "zero_point_term_to_add_eV": {"r²SCAN+rVV10": -0.13}}, {"quantity": "adsorption energy", "definition": "The energy of the path's start less that of the reactants apart. It's negative where the gas binds, before it reacts. Only places near the reacting sites were searched.", "eV": {"r²SCAN+rVV10": -0.54, "CCSD(T) on a cluster": -0.52, "HSE06-D3(BJ)": -0.48, "rev-vdW-DF2": -0.42, "RPBE": 0.1, "ωB97M-V": -0.53}, "agreement": "The slab's 4 methods with dispersion agree on the sign, and span 0.12 eV, or 22% of r²SCAN+rVV10's value. RPBE, without dispersion, has the opposite sign to r²SCAN+rVV10.", "zero_point_term_to_add_eV": {"r²SCAN+rVV10": 0.04}}, {"quantity": "reaction energy", "definition": "The energy of the products apart less that of the reactants apart. It's negative where the step releases energy. The surface after was relaxed from this path's end, and may not be in its lowest form.", "eV": {"r²SCAN+rVV10": 0.5, "CCSD(T) on a cluster": 0.44, "HSE06-D3(BJ)": 0.44, "rev-vdW-DF2": 0.49, "RPBE": 0.75, "ωB97M-V": 0.44}, "agreement": "The slab's 4 methods with dispersion agree on the sign, and span 0.06 eV, or 12% of r²SCAN+rVV10's value. RPBE, without dispersion, has the same sign as r²SCAN+rVV10.", "zero_point_term_to_add_eV": {"r²SCAN+rVV10": -0.09}}, {"quantity": "reaction energy before anything leaves", "definition": "The energy of the path's end less that of the reactants apart.", "eV": {"r²SCAN+rVV10": -0.07, "CCSD(T) on a cluster": -0.04, "HSE06-D3(BJ)": -0.02, "rev-vdW-DF2": 0.03, "RPBE": 0.64, "ωB97M-V": -0.06}, "agreement": "The slab's 4 methods with dispersion lie on both sides of zero, and span 0.10 eV. RPBE, without dispersion, has the opposite sign to r²SCAN+rVV10.", "zero_point_term_to_add_eV": {"r²SCAN+rVV10": -0.01}}, {"quantity": "desorption energy of what leaves", "definition": "The energy of the products apart less that of the path's end. It includes the surface's relaxation afterwards, and no barrier to it was searched for.", "eV": {"r²SCAN+rVV10": 0.57, "CCSD(T) on a cluster": 0.47, "HSE06-D3(BJ)": 0.46, "rev-vdW-DF2": 0.46, "RPBE": 0.12, "ωB97M-V": 0.5}, "agreement": "The slab's 4 methods with dispersion agree on the sign, and span 0.11 eV, or 19% of r²SCAN+rVV10's value. RPBE, without dispersion, has the same sign as r²SCAN+rVV10.", "zero_point_term_to_add_eV": {"r²SCAN+rVV10": -0.09}}], "rate_constants": {"about": "log₁₀ of rates in s⁻¹ over one saddle at one site, by harmonic transition-state theory. Each takes its method's energies, and r²SCAN+rVV10's quantum vibrations of the atoms that the zero-point terms cover, with those under 50 cm⁻¹ raised to that. The spread is that of the methods with dispersion. It isn't the whole error, since tunnelling, other paths, anharmonic motion and the other atoms' entropy are left out. None is given where a barrier is too low for the theory, or from a molecule that the method binds by under 3kT. They haven't been checked against measurements, and aren't rates of growth or etching.", "tables": [{"of": "From the gas over the saddle. It's for a free site and an ideal gas at 1 Torr, and holds while adsorbed molecules mostly desorb again. None is given where they would mostly fill the site.", "rates": [{"celsius": 150, "log10_per_second": {"r²SCAN+rVV10": -5.0, "CCSD(T) on a cluster": -7.2, "HSE06-D3(BJ)": -5.8, "rev-vdW-DF2": -5.9, "RPBE": -13.6, "ωB97M-V": -5.8}, "spread_in_decades": 2.2}, {"celsius": 250, "log10_per_second": {"r²SCAN+rVV10": -4.0, "CCSD(T) on a cluster": -5.8, "HSE06-D3(BJ)": -4.7, "rev-vdW-DF2": -4.7, "RPBE": -10.9, "ωB97M-V": -4.7}, "spread_in_decades": 1.8}, {"celsius": 350, "log10_per_second": {"r²SCAN+rVV10": -3.3, "CCSD(T) on a cluster": -4.8, "HSE06-D3(BJ)": -3.8, "rev-vdW-DF2": -3.9, "RPBE": -9.1, "ωB97M-V": -3.9}, "spread_in_decades": 1.5}]}, {"of": "From the path's start over the saddle. The molecule can desorb instead, so this doesn't rank gases by how readily they react.", "rates": [{"celsius": 150, "log10_per_second": {"r²SCAN+rVV10": 0.8, "CCSD(T) on a cluster": -1.2, "HSE06-D3(BJ)": 0.7, "rev-vdW-DF2": 1.3, "RPBE": null, "ωB97M-V": 0.0}, "spread_in_decades": 2.5}, {"celsius": 250, "log10_per_second": {"r²SCAN+rVV10": 2.9, "CCSD(T) on a cluster": 1.2, "HSE06-D3(BJ)": 2.7, "rev-vdW-DF2": 3.2, "RPBE": null, "ωB97M-V": 2.2}, "spread_in_decades": 2.0}, {"celsius": 350, "log10_per_second": {"r²SCAN+rVV10": 4.2, "CCSD(T) on a cluster": 2.9, "HSE06-D3(BJ)": 4.1, "rev-vdW-DF2": 4.5, "RPBE": null, "ωB97M-V": 3.7}, "spread_in_decades": 1.6}]}, {"of": "Backwards from the path's end over the saddle. The molecule can desorb instead, so this doesn't rank gases by how readily they react.", "rates": [{"celsius": 150, "log10_per_second": {"r²SCAN+rVV10": 6.0, "CCSD(T) on a cluster": 4.2, "HSE06-D3(BJ)": 5.8, "rev-vdW-DF2": 6.3, "RPBE": null, "ωB97M-V": 5.2}, "spread_in_decades": 2.1}, {"celsius": 250, "log10_per_second": {"r²SCAN+rVV10": 7.1, "CCSD(T) on a cluster": 5.6, "HSE06-D3(BJ)": 6.9, "rev-vdW-DF2": 7.3, "RPBE": null, "ωB97M-V": 6.4}, "spread_in_decades": 1.7}, {"celsius": 350, "log10_per_second": {"r²SCAN+rVV10": 7.8, "CCSD(T) on a cluster": 6.5, "HSE06-D3(BJ)": 7.6, "rev-vdW-DF2": 8.0, "RPBE": null, "ωB97M-V": 7.3}, "spread_in_decades": 1.5}]}]}, "states": {"about": "All of these are r²SCAN+rVV10's, unless a key names another method. An atom's number is its place in the cell, and a bonded neighbour is any atom within about 1.3 times the sum of the covalent radii, which at a saddle can be a mere contact. Energies count from the surface before the step, with any arriving gas far away. An imaginary wavenumber is from DFT's curvature along a direction that the optimiser's model gave, so its size is a lower limit. Stiff vibrations are the harmonic ones above 1300 cm⁻¹, of the atoms around the reacting bonds alone. A slab's gap and edges are those of the whole thin slab at its k-points, surface states and underside included, so they aren't the material's own. Where a molecule has no bound empty level, its LUMO is a state of its box. The dipole is the whole cell's, and is positive where its positive end is on top.", "in_order": [{"state": "the surface before the step", "is": "a minimum", "lengths_Å": {"F102–Si82": 1.57}, "bonded_neighbours_Å": {"Si82": "F102 1.57, O86 1.61, O80 1.61, O58 1.62", "F102": "Si82 1.57"}, "bader_charges_e": {"Si82": 3.37, "F102": -0.86}, "gap_eV": {"r²SCAN+rVV10": 7.07, "HSE06-D3(BJ)": 8.23}, "band_edges_from_the_vacuum_eV": {"r²SCAN+rVV10": {"highest_filled": -9.39, "lowest_empty": -2.32}, "HSE06-D3(BJ)": {"highest_filled": -10.29, "lowest_empty": -2.06}}, "dipole_e_Å": -1.07}, {"state": "the arriving gas", "is": "a molecule of C₂H₄O₂", "lengths_Å": {"H105–O106": 0.97}, "bonded_neighbours_Å": {"H105": "O106 0.97", "O106": "H105 0.97, C107 1.36", "O109": "C107 1.20"}, "bader_charges_e": {"H105": 0.59, "O106": -1.15, "O109": -1.23}, "homo_lumo_gap_eV": {"r²SCAN+rVV10": 6.05, "HSE06-D3(BJ)": 7.23}}, {"state": "the path's start", "is": "a minimum", "energy_eV": -0.54, "lengths_Å": {"O109–Si82": 3.03, "H105–F102": 2.04, "H105–O106": 0.97, "F102–Si82": 1.58}, "bonded_neighbours_Å": {"Si82": "F102 1.58, O86 1.60, O80 1.61, O58 1.62", "F102": "Si82 1.58", "H105": "O106 0.97", "O106": "H105 0.97, C107 1.34", "O109": "C107 1.21"}, "bader_charges_e": {"Si82": 3.38, "F102": -0.86, "H105": 0.62, "O106": -1.17, "O109": -1.25, "sum over the atoms from the gas": 0.02}, "gap_eV": {"r²SCAN+rVV10": 5.25, "HSE06-D3(BJ)": 6.43}, "dipole_e_Å": -0.75}, {"state": "the saddle", "is": "a saddle", "energy_eV": 0.43, "lengths_Å": {"O109–Si82": 1.69, "H105–F102": 1.04, "H105–O106": 1.31, "F102–Si82": 2.17}, "angles_deg": {"F102–Si82–O109": 81, "O106–H105–F102": 162, "Si82–F102–H105": 106}, "imaginary_wavenumber_per_cm": 132, "bonded_neighbours_Å": {"Si82": "O86 1.62, O58 1.62, O80 1.64, O109 1.69, F102 2.17", "F102": "H105 1.04, Si82 2.17", "H105": "F102 1.04", "O106": "C107 1.23", "O109": "C107 1.32, Si82 1.69"}, "bader_charges_e": {"Si82": 3.36, "F102": -0.79, "H105": 0.71, "O106": -1.21, "O109": -1.42}, "gap_eV": {"r²SCAN+rVV10": 6.16, "HSE06-D3(BJ)": 7.54}, "dipole_e_Å": -0.43}, {"state": "the path's end", "is": "a minimum", "energy_eV": -0.07, "lengths_Å": {"O109–Si82": 1.65, "H105–F102": 0.95, "H105–O106": 1.64, "F102–Si82": 4.0}, "stiff_vibrations_per_cm": [1392, 1456, 1467, 1763, 3051, 3115, 3174, 3526], "bonded_neighbours_Å": {"Si82": "O86 1.60, O80 1.61, O58 1.61, O109 1.65", "F102": "H105 0.95", "H105": "F102 0.95", "O106": "C107 1.21", "O109": "C107 1.35, Si82 1.65"}, "bader_charges_e": {"Si82": 3.36, "F102": -0.78, "H105": 0.75, "O106": -1.24, "O109": -1.43}, "gap_eV": {"r²SCAN+rVV10": 6.02, "HSE06-D3(BJ)": 7.37}, "dipole_e_Å": -0.64}, {"state": "the surface after the step", "is": "a minimum", "lengths_Å": {"O109–Si82": 1.64}, "stiff_vibrations_per_cm": [1387, 1459, 1469, 1804, 3052, 3115, 3172], "bonded_neighbours_Å": {"Si82": "O86 1.61, O80 1.61, O58 1.62, O109 1.64", "O106": "C107 1.20", "O109": "C107 1.37, Si82 1.64"}, "bader_charges_e": {"Si82": 3.35, "O106": -1.22, "O109": -1.42}, "gap_eV": {"r²SCAN+rVV10": 5.44, "HSE06-D3(BJ)": 6.65}, "band_edges_from_the_vacuum_eV": {"r²SCAN+rVV10": {"highest_filled": -7.32, "lowest_empty": -1.87}, "HSE06-D3(BJ)": {"highest_filled": -8.26, "lowest_empty": -1.61}}, "dipole_e_Å": -0.66}, {"state": "the leaving gas", "is": "a molecule of HF", "lengths_Å": {"H105–F102": 0.92}, "stiff_vibrations_per_cm": [4093], "bonded_neighbours_Å": {"F102": "H105 0.92", "H105": "F102 0.92"}, "bader_charges_e": {"F102": -0.72, "H105": 0.72}, "homo_lumo_gap_eV": {"r²SCAN+rVV10": 9.74, "HSE06-D3(BJ)": 10.74}}]}, "structures": {"about": "Positions in Å of the reacting groups and the atoms that hold them, with the vacuum along +z. The minima and saddles are r²SCAN+rVV10's. The slab is periodic in its plane, so two bonded atoms may be printed a cell apart.", "the path's start": "O58 3.64 1.42 11.82; O80 2.26 3.55 12.35; Si82 3.54 2.70 12.81; O86 4.93 3.50 12.78; F102 3.29 2.19 14.28; H105 2.66 3.55 15.67; O106 2.39 4.36 16.14; C107 2.81 5.41 15.42; C108 2.42 6.71 16.04; O109 3.42 5.28 14.38; H110 2.86 7.53 15.49; H111 2.73 6.73 17.09; H112 1.33 6.79 16.03", "the saddle": "O58 3.76 1.38 11.98; O80 2.52 3.59 12.18; Si82 3.65 2.68 12.95; O86 4.92 3.68 12.92; F102 5.01 1.55 14.21; H105 4.57 1.52 15.16; O106 3.71 1.66 16.14; C107 2.73 2.19 15.61; C108 1.48 2.48 16.35; O109 2.70 2.55 14.34; H110 1.19 3.52 16.19; H111 1.60 2.26 17.40; H112 0.68 1.87 15.92", "the path's end": "O58 3.71 1.45 11.81; O80 2.30 3.61 12.33; Si82 3.55 2.71 12.80; O86 4.89 3.60 12.85; F102 7.25 2.32 14.28; H105 6.39 2.04 14.56; O106 5.03 1.36 15.14; C107 3.82 1.46 15.19; C108 2.95 0.83 16.22; O109 3.12 2.18 14.29; H110 2.31 1.58 16.67; H111 3.56 0.33 16.97; H112 2.30 0.10 15.72"}, "run_times": ["search for a molecule's low forms with the learned potential OrbMol-v2, 2 runs (2 to 8 atoms): 14 to 16 s each on 8 vCPUs (AMD EPYC, Intel Xeon).", "search for the step's paths with the learned potential PET-MAD and D3(BJ) (112 atoms): 5,216 s on 16 vCPUs (AMD EPYC).", "r²SCAN+rVV10 relaxation, with the learned potential PET-MAD choosing the steps, 7 runs (104 to 112 atoms): 36 to 138 s each on 16 vCPUs (AMD EPYC, AMD EPYC 9755, Intel Xeon, Intel Xeon 6975P-C).", "r²SCAN+rVV10 single point, with a search for lower electronic states, 10 runs (104 to 112 atoms): 45 to 142 s each on 16 vCPUs (AMD EPYC, AMD EPYC 9755, Intel Xeon 6975P-C, Intel Xeon Platinum 8488C).", "r²SCAN+rVV10 relaxation of a molecule in the DFT code, with the learned potential PET-MAD choosing the steps, 3 runs (2 to 8 atoms): 13 to 82 s each on 8 vCPUs (AMD EPYC, AMD EPYC 9755, Intel Xeon).", "r²SCAN+rVV10 single point of a molecule in the DFT code, with a search for lower electronic states, 5 runs (2 to 8 atoms): 14 to 43 s each on 8 vCPUs (AMD EPYC, AMD EPYC 9755).", "r²SCAN+rVV10 search for saddles and their ends in the DFT code, with the learned potential PET-MAD choosing the steps (112 atoms): 634 s on 16 vCPUs (AMD EPYC).", "rev-vdW-DF2 single point of a molecule in the DFT code, with a search for lower electronic states, 4 runs (2 to 8 atoms): 14 to 28 s each on 8 vCPUs (AMD EPYC, AMD EPYC 9755).", "RPBE single point of a molecule in the DFT code, with a search for lower electronic states, 4 runs (2 to 8 atoms): 8 to 12 s each on 8 vCPUs (AMD EPYC, AMD EPYC 9755).", "HSE06-D3(BJ) single point of a molecule in the DFT code, with a search for lower electronic states, 4 runs (2 to 8 atoms): 13 to 28 s each on 8 vCPUs (AMD EPYC, AMD EPYC 9755).", "ωB97M-V single point of a molecule in the DFT code, with a search for lower electronic states, 4 runs (2 to 8 atoms): 36 to 117 s each on 8 vCPUs (AMD EPYC, AMD EPYC 9755).", "rev-vdW-DF2 single point, with a search for lower electronic states, 3 runs (104 to 110 atoms): 32 to 107 s each on 16 vCPUs (AMD EPYC).", "RPBE single point, with a search for lower electronic states, 3 runs (104 to 110 atoms): 19 to 35 s each on 16 vCPUs (AMD EPYC).", "HSE06-D3(BJ) single point, with a search for lower electronic states (104 atoms): 16 s on one H200.", "ωB97M-V single point, with a search for lower electronic states (104 atoms): 29 s on one H200.", "rev-vdW-DF2 single points on 4 structures in the DFT code, with a search for lower electronic states (112 atoms): 176 s on 16 vCPUs (AMD EPYC).", "RPBE single points on 4 structures in the DFT code, with a search for lower electronic states (112 atoms): 123 s on 16 vCPUs (AMD EPYC).", "HSE06-D3(BJ) single points on 4 structures in the DFT code, with a search for lower electronic states (112 atoms): 57 s on one H100.", "ωB97M-V single points on 4 structures in the DFT code, with a search for lower electronic states (112 atoms): 117 s on one H100.", "r²SCAN+rVV10 force constants by finite differences in the DFT code, 5 runs (104 to 112 atoms): 197 to 1,308 s each on 16 vCPUs (AMD EPYC, AMD EPYC 9755).", "r²SCAN+rVV10 force constants by finite differences in the DFT code, 2 runs (2 to 8 atoms): 41 to 201 s each on 8 vCPUs (AMD EPYC, AMD EPYC 9755).", "search for bound states with the learned potential PET-MAD and D3(BJ) (112 atoms): 369 s on 16 vCPUs (AMD EPYC).", "HSE06-D3(BJ) single point, with a search for lower electronic states, 2 runs (104 to 110 atoms): 127 to 623 s each on 16 vCPUs (AMD EPYC, Intel Xeon).", "ωB97M-V single point, with a search for lower electronic states, 2 runs (104 to 110 atoms): 360 to 873 s each on 16 vCPUs (AMD EPYC).", "search for low forms with the learned potential PET-MAD and D3(BJ) (110 atoms): 1,228 s on 16 vCPUs (Intel Xeon).", "r²SCAN+rVV10 relaxation of a molecule in the DFT code, with the learned potential OrbMol-v2 choosing the steps, 2 runs (2 to 8 atoms): 12 to 18 s each on 16 vCPUs (AMD EPYC).", "single points of a molecule or a capped cluster in HSE06-D3(BJ), ωB97M-V, r²SCAN+rVV10, in a triple-zeta basis, in the DFT code, 7 runs (2 to 16 atoms): 3 to 16 s each on 8 vCPUs (AMD EPYC, AMD EPYC 9755, Intel Xeon 6975P-C).", "CCSD(T) of a molecule or a capped cluster in a triple-zeta basis, with MP2 in a quadruple-zeta one, in the DFT code, 3 runs (2 to 8 atoms): 3 to 16 s each on 8 vCPUs (AMD EPYC).", "CCSD(T) of a molecule or a capped cluster in a triple-zeta basis, with MP2 in a quadruple-zeta one, in the DFT code, 4 runs (14 to 16 atoms): 33 to 84 s each on 16 vCPUs (AMD EPYC, Intel Xeon)."]}